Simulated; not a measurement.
{"formula": "ScCoB", "space_group": "Pnma", "property": "plasma frequency and Fermi velocity", "method": {"name": "r²SCAN", "program": "The DFT code and BoltzTraP2 26.3.1", "known_error": "In our tests on 28 metals, its plasma frequencies missed the measured ones by 13% in the median and were mostly too high, most of all in the magnets Fe and FeSn, at 1.7 and 2.6 times the measured."}, "notes": ["BoltzTraP2 interpolated the bands from 600 irreducible k-points. The sums over the Fermi surface are at 300 K, without spin–orbit coupling. The plasma frequency is Drude's, unscreened. All electrons are taken to have one mean free path λ, which isn't calculated. Correlations that make electrons heavier are left out.", "The remaining notes are on the crystal's structure and ground state.", "r²SCAN puts the magnetic metals Cr, Fe and Co too low in energy beside many of their compounds, so one that has been made can seem unstable, most of all where that element is among its competing phases."], "structure": {"cell": {"a": 6.017, "b": 3.353, "c": 7.105}, "sites": [["Sc", "4c", 0.0264, 0.25, 0.1852], ["Co", "4c", 0.1473, 0.25, 0.5484], ["B", "4c", 0.2996, 0.25, 0.9068]], "relaxed_in": "r²SCAN", "starting_structure": "a calculated one from the Open Quantum Materials Database"}, "values": {"plasma_frequency_eV": 3.47, "rms_fermi_velocity_1e5_m_per_s": 3.73, "resistivity_times_mean_free_path_1e-16_ohm_m2": 15.4, "lowest_plasma_frequency_eV": 1.16, "highest_plasma_frequency_eV": 4.4, "resistivity_times_mean_free_path_along_best_axis_1e-16_ohm_m2": 9.19, "resistivity_times_mean_free_path_along_worst_axis_1e-16_ohm_m2": 133}, "ground_state": {"method": "r²SCAN", "program": "dft", "energy_above_hull_meV_per_atom": 128, "magnetic_order": "none"}, "notes_on_the_results": {"notes": ["The plasma frequency is 4.40 eV along b, 3.93 along c and 1.16 along a, with a root mean square of 3.47. On their own k-mesh, these sums have 0.40 states per eV and atom at the Fermi level.", "The resistivity times λ is 9.19 × 10⁻¹⁶ Ω m² along b, 12.7 along c and 133 along a, with a harmonic mean of 15.4."]}, "run_times": {"this_property": ["r²SCAN single point with band energies, 5 runs (12 atoms, 320 k-points): from 6 s (bands at 99 k-points) to 26 s (bands at 320 k-points) on 16 vCPUs, summing to 63 s.", "BoltzTraP2, band interpolation and Boltzmann transport, 3 runs (12 atoms, 10 bands): from 3 s (99 irreducible k-points) to 5 s (600 irreducible k-points) on 4 vCPUs (AMD EPYC), summing to 11 s.", "Together these used 18 vCPU-minutes."]}}